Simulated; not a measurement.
{"series": "A molecule breaks one of a surface atom's bonds (the etchant: H₂O; the proton's relay: NH₃; the atom's end groups: (OH)₂; the atom's bonds to the solid: 2; the earlier steps: 1 × H₂O; the kind of bond: one to the solid)", "what_changes": "the surface and its site, and where an atom has unlike bonds the one that breaks", "about": "These values are gathered from the members' own records, and the series may have further members that aren't given here. A pair of members is compared in the methods that have both. The methods disagree on it if two put it in opposite orders, each by more than any stated margin, and it's otherwise too close to tell if one is within that margin. Signs are counted likewise. A percentage is null where the mean size is within the margin. Agreement between methods doesn't show that they're right.", "quantities": [{"quantity": "the barrier from the lowest earlier minimum on the surface to the saddle, in eV", "methods_and_checks": ["Plane-wave PAW DFT on slabs in VASP 6.6.1, with no zero-point terms. A learned potential proposed the structures, r²SCAN+rVV10 converged them, and any other method is a single point on those. Where 17 saddles from the same search were set against experiments, mostly for small molecules on silicon and metals, r²SCAN+rVV10's energy from the gas was off by 0.38 eV on average (70% of their mean size), and too low in 16. Against seven measured activation energies of eliminations from silanes, halodisilanes and germanes in the gas, r²SCAN+rVV10 with zero-point terms was off by 0.18 eV on average (8%), and missed our mark on the changes between like reactions (0.28 eV off, or about 100% of their mean size). On those molecules ωB97M-V (7%) and CCSD(T) (5%) met our marks. The highest step of one atom's removal didn't predict the measured activation energies of eight whole etches of Si and SiO₂, and missed our mark. Three of those, all by halogens or their atoms, had a stage for which no path to a stable product was found, and the other five were off by 0.8 eV on average (about 80%). These checks, and any counts of repeated searches, are from calculations in our DFT code, another code. The quickest 26 of 28 steps that were searched afresh in both codes had the same sort of outcome, though in one a search found only a part of the path. Their r²SCAN+rVV10 barriers and other energies differed by a mean 0.018 eV (under 2%), and by at most 0.05 eV but for two reaction energies (0.13 and 0.28 eV), whose searches probably found different products. The other 2 weren't compared. RPBE has no dispersion term, so can put a state that dispersion binds, as it does a large adsorbed molecule, far too high. The methods' agreement is therefore also counted without it. A value “on a cluster” is a hybrid's on the slab, corrected to the named method on a cluster that is cut from it, and so isn't independent of that hybrid's."], "members": [{"member": "Ge(100)-(2×1), with one H on each dimer atom; site 1; (*Ge)₂Ge(OH)₂; bond to *Ge (a back bond)", "note": "Only a later part of the step has a saddle."}, {"member": "Ge(110), with one H on each top Ge atom; site 1; (*Ge)(*GeH)Ge(OH)₂; bond to *GeH (a chain bond)", "note": "Earlier steps pressed their atoms into a tight place, and the value includes the relief of any strain there.", "r²SCAN+rVV10": 1.65, "HSE06-D3(BJ)": 1.8, "rev-vdW-DF2": 1.58, "RPBE": 1.94, "ωB97M-V on a cluster": 1.84}, {"member": "Ge(111), with one H on each top Ge atom; site 1; (*Ge)₂Ge(OH)₂; bond to *Ge (a back bond)", "note": "Only a later part of the step has a saddle."}, {"member": "Si(110), with one H on each top Si atom; site 1; (*Si)(*SiH)Si(OH)₂; bond to *Si (a back bond)", "note": "Only a part of the step has a saddle. Earlier steps pressed their atoms into a tight place, and the value includes the relief of any strain there."}, {"member": "Si(110), with one H on each top Si atom; site 1; (*Si)(*SiH)Si(OH)₂; bond to *SiH (a chain bond)", "note": "Other bonds changed too, so its value isn't this step's. Its path starts after some of the surface's atoms have changed their bonds, whose barrier wasn't calculated. Earlier steps pressed their atoms into a tight place, and the value includes the relief of any strain there."}, {"member": "amorphous SiO₂ with 4.1 OH per nm²; site 1; (*O)₂Si(OH)₂; bond to *O (a back bond)", "note": "Its own record lists a doubt.", "r²SCAN+rVV10": 1.11, "CCSD(T) on a cluster": 1.3, "HSE06-D3(BJ)": 1.23, "rev-vdW-DF2": 1.08, "RPBE": 1.25, "ωB97M-V on a cluster": 1.2}, {"member": "α-cristobalite SiO₂(101) with 4.9 single silanols per nm²; site 1; (*O)₂Si(OH)₂; bond to *O (a back bond)", "note": "Only a later part of the step has a saddle."}], "agreement": {"margin": 0.03, "all methods but RPBE and ωB97M-V on a cluster and CCSD(T) on a cluster": {"on_each_member's_sign": {"agree": 2, "disagree": 0}, "on_each_pair's_order": {"agree": 1, "disagree": 0}}, "all methods": {"on_each_member's_sign": {"agree": 2, "disagree": 0}, "on_each_pair's_order": {"agree": 1, "disagree": 0}}, "HSE06-D3(BJ) against r²SCAN+rVV10": {"on_each_member's_sign": {"agree": 2, "disagree": 0}, "on_each_pair's_order": {"agree": 1, "disagree": 0}, "mean_difference": 0.135, "mean_absolute_difference_as_percent_of_the_mean_size": 9.8, "mean_absolute_difference_in_changes_between_members_as_percent_of_their_mean_size": 5.6}, "rev-vdW-DF2 against r²SCAN+rVV10": {"on_each_member's_sign": {"agree": 2, "disagree": 0}, "on_each_pair's_order": {"agree": 1, "disagree": 0}, "mean_difference": -0.05, "mean_absolute_difference_as_percent_of_the_mean_size": 3.6, "mean_absolute_difference_in_changes_between_members_as_percent_of_their_mean_size": 7.4}, "RPBE against r²SCAN+rVV10": {"on_each_member's_sign": {"agree": 2, "disagree": 0}, "on_each_pair's_order": {"agree": 1, "disagree": 0}, "mean_difference": 0.215, "mean_absolute_difference_as_percent_of_the_mean_size": 15.6, "mean_absolute_difference_in_changes_between_members_as_percent_of_their_mean_size": 27.8}, "ωB97M-V on a cluster against r²SCAN+rVV10": {"on_each_member's_sign": {"agree": 2, "disagree": 0}, "on_each_pair's_order": {"agree": 1, "disagree": 0}, "mean_difference": 0.14, "mean_absolute_difference_as_percent_of_the_mean_size": 10.1, "mean_absolute_difference_in_changes_between_members_as_percent_of_their_mean_size": 18.5}}}, {"quantity": "the largest rise on the whole way from the reactants to the products, any desorption included, in eV", "methods_and_checks": ["Plane-wave PAW DFT on slabs in VASP 6.6.1, with no zero-point terms. A learned potential proposed the structures, r²SCAN+rVV10 converged them, and any other method is a single point on those. Where 17 saddles from the same search were set against experiments, mostly for small molecules on silicon and metals, r²SCAN+rVV10's energy from the gas was off by 0.38 eV on average (70% of their mean size), and too low in 16. Against seven measured activation energies of eliminations from silanes, halodisilanes and germanes in the gas, r²SCAN+rVV10 with zero-point terms was off by 0.18 eV on average (8%), and missed our mark on the changes between like reactions (0.28 eV off, or about 100% of their mean size). On those molecules ωB97M-V (7%) and CCSD(T) (5%) met our marks. The highest step of one atom's removal didn't predict the measured activation energies of eight whole etches of Si and SiO₂, and missed our mark. Three of those, all by halogens or their atoms, had a stage for which no path to a stable product was found, and the other five were off by 0.8 eV on average (about 80%). These checks, and any counts of repeated searches, are from calculations in our DFT code, another code. The quickest 26 of 28 steps that were searched afresh in both codes had the same sort of outcome, though in one a search found only a part of the path. Their r²SCAN+rVV10 barriers and other energies differed by a mean 0.018 eV (under 2%), and by at most 0.05 eV but for two reaction energies (0.13 and 0.28 eV), whose searches probably found different products. The other 2 weren't compared. RPBE has no dispersion term, so can put a state that dispersion binds, as it does a large adsorbed molecule, far too high. The methods' agreement is therefore also counted without it. A value “on a cluster” is a hybrid's on the slab, corrected to the named method on a cluster that is cut from it, and so isn't independent of that hybrid's."], "members": [{"member": "Ge(100)-(2×1), with one H on each dimer atom; site 1; (*Ge)₂Ge(OH)₂; bond to *Ge (a back bond)", "note": "Only a later part of the step has a saddle."}, {"member": "Ge(110), with one H on each top Ge atom; site 1; (*Ge)(*GeH)Ge(OH)₂; bond to *GeH (a chain bond)", "note": "Earlier steps pressed their atoms into a tight place, and the value includes the relief of any strain there.", "r²SCAN+rVV10": 1.65, "HSE06-D3(BJ)": 1.8, "rev-vdW-DF2": 1.58, "RPBE": 1.94, "ωB97M-V on a cluster": 1.84}, {"member": "Ge(111), with one H on each top Ge atom; site 1; (*Ge)₂Ge(OH)₂; bond to *Ge (a back bond)", "note": "Only a later part of the step has a saddle."}, {"member": "Si(110), with one H on each top Si atom; site 1; (*Si)(*SiH)Si(OH)₂; bond to *Si (a back bond)", "note": "Only a part of the step has a saddle. Earlier steps pressed their atoms into a tight place, and the value includes the relief of any strain there."}, {"member": "Si(110), with one H on each top Si atom; site 1; (*Si)(*SiH)Si(OH)₂; bond to *SiH (a chain bond)", "note": "Other bonds changed too, so its value isn't this step's. Its path starts after some of the surface's atoms have changed their bonds, whose barrier wasn't calculated. Earlier steps pressed their atoms into a tight place, and the value includes the relief of any strain there."}, {"member": "amorphous SiO₂ with 4.1 OH per nm²; site 1; (*O)₂Si(OH)₂; bond to *O (a back bond)", "note": "Its own record lists a doubt. It includes the relay's own desorption. In r²SCAN+rVV10 its surface after the step lies 0.26 eV above the lowest product found, so a better way to the gas may need up to that much less.", "r²SCAN+rVV10": 1.38, "CCSD(T) on a cluster": 1.39, "HSE06-D3(BJ)": 1.43, "rev-vdW-DF2": 1.35, "RPBE": 1.25, "ωB97M-V on a cluster": 1.36}, {"member": "α-cristobalite SiO₂(101) with 4.9 single silanols per nm²; site 1; (*O)₂Si(OH)₂; bond to *O (a back bond)", "note": "Only a later part of the step has a saddle."}], "agreement": {"margin": 0.03, "all methods but RPBE and ωB97M-V on a cluster and CCSD(T) on a cluster": {"on_each_member's_sign": {"agree": 2, "disagree": 0}, "on_each_pair's_order": {"agree": 1, "disagree": 0}}, "all methods": {"on_each_member's_sign": {"agree": 2, "disagree": 0}, "on_each_pair's_order": {"agree": 1, "disagree": 0}}, "HSE06-D3(BJ) against r²SCAN+rVV10": {"on_each_member's_sign": {"agree": 2, "disagree": 0}, "on_each_pair's_order": {"agree": 1, "disagree": 0}, "mean_difference": 0.1, "mean_absolute_difference_as_percent_of_the_mean_size": 6.6, "mean_absolute_difference_in_changes_between_members_as_percent_of_their_mean_size": 37.0}, "rev-vdW-DF2 against r²SCAN+rVV10": {"on_each_member's_sign": {"agree": 2, "disagree": 0}, "on_each_pair's_order": {"agree": 1, "disagree": 0}, "mean_difference": -0.05, "mean_absolute_difference_as_percent_of_the_mean_size": 3.3, "mean_absolute_difference_in_changes_between_members_as_percent_of_their_mean_size": 14.8}, "RPBE against r²SCAN+rVV10": {"on_each_member's_sign": {"agree": 2, "disagree": 0}, "on_each_pair's_order": {"agree": 1, "disagree": 0}, "mean_difference": 0.08, "mean_absolute_difference_as_percent_of_the_mean_size": 13.9, "mean_absolute_difference_in_changes_between_members_as_percent_of_their_mean_size": 155.6}, "ωB97M-V on a cluster against r²SCAN+rVV10": {"on_each_member's_sign": {"agree": 2, "disagree": 0}, "on_each_pair's_order": {"agree": 1, "disagree": 0}, "mean_difference": 0.085, "mean_absolute_difference_as_percent_of_the_mean_size": 6.9, "mean_absolute_difference_in_changes_between_members_as_percent_of_their_mean_size": 77.8}}}, {"quantity": "the saddle's energy from the gas, in eV", "methods_and_checks": ["Plane-wave PAW DFT on slabs in VASP 6.6.1, with no zero-point terms. A learned potential proposed the structures, r²SCAN+rVV10 converged them, and any other method is a single point on those. Where 17 saddles from the same search were set against experiments, mostly for small molecules on silicon and metals, r²SCAN+rVV10's energy from the gas was off by 0.38 eV on average (70% of their mean size), and too low in 16. Against seven measured activation energies of eliminations from silanes, halodisilanes and germanes in the gas, r²SCAN+rVV10 with zero-point terms was off by 0.18 eV on average (8%), and missed our mark on the changes between like reactions (0.28 eV off, or about 100% of their mean size). On those molecules ωB97M-V (7%) and CCSD(T) (5%) met our marks. The highest step of one atom's removal didn't predict the measured activation energies of eight whole etches of Si and SiO₂, and missed our mark. Three of those, all by halogens or their atoms, had a stage for which no path to a stable product was found, and the other five were off by 0.8 eV on average (about 80%). These checks, and any counts of repeated searches, are from calculations in our DFT code, another code. The quickest 26 of 28 steps that were searched afresh in both codes had the same sort of outcome, though in one a search found only a part of the path. Their r²SCAN+rVV10 barriers and other energies differed by a mean 0.018 eV (under 2%), and by at most 0.05 eV but for two reaction energies (0.13 and 0.28 eV), whose searches probably found different products. The other 2 weren't compared. RPBE has no dispersion term, so can put a state that dispersion binds, as it does a large adsorbed molecule, far too high. The methods' agreement is therefore also counted without it. A value “on a cluster” is a hybrid's on the slab, corrected to the named method on a cluster that is cut from it, and so isn't independent of that hybrid's."], "members": [{"member": "Ge(100)-(2×1), with one H on each dimer atom; site 1; (*Ge)₂Ge(OH)₂; bond to *Ge (a back bond)", "note": "Only a later part of the step has a saddle."}, {"member": "Ge(110), with one H on each top Ge atom; site 1; (*Ge)(*GeH)Ge(OH)₂; bond to *GeH (a chain bond)", "note": "Earlier steps pressed their atoms into a tight place, and the value includes the relief of any strain there.", "r²SCAN+rVV10": 0.64, "HSE06-D3(BJ)": 0.87, "rev-vdW-DF2": 0.62, "RPBE": 1.57, "ωB97M-V on a cluster": 0.93}, {"member": "Ge(111), with one H on each top Ge atom; site 1; (*Ge)₂Ge(OH)₂; bond to *Ge (a back bond)", "note": "Only a later part of the step has a saddle."}, {"member": "Si(110), with one H on each top Si atom; site 1; (*Si)(*SiH)Si(OH)₂; bond to *Si (a back bond)", "note": "Only a part of the step has a saddle. Earlier steps pressed their atoms into a tight place, and the value includes the relief of any strain there."}, {"member": "Si(110), with one H on each top Si atom; site 1; (*Si)(*SiH)Si(OH)₂; bond to *SiH (a chain bond)", "note": "Its own record lists a doubt. Its path starts after some of the surface's atoms have changed their bonds, whose barrier wasn't calculated. Earlier steps pressed their atoms into a tight place, and the value includes the relief of any strain there.", "r²SCAN+rVV10": 0.4, "rev-vdW-DF2": 0.43, "RPBE": 1.45, "ωB97M-V on a cluster": 0.55}, {"member": "amorphous SiO₂ with 4.1 OH per nm²; site 1; (*O)₂Si(OH)₂; bond to *O (a back bond)", "note": "Its own record lists a doubt.", "r²SCAN+rVV10": -0.53, "CCSD(T) on a cluster": -0.22, "HSE06-D3(BJ)": -0.36, "rev-vdW-DF2": -0.48, "RPBE": 0.61, "ωB97M-V on a cluster": -0.33}, {"member": "α-cristobalite SiO₂(101) with 4.9 single silanols per nm²; site 1; (*O)₂Si(OH)₂; bond to *O (a back bond)", "note": "Only a later part of the step has a saddle."}]}, {"quantity": "the adsorption energy, in eV", "methods_and_checks": ["Plane-wave PAW DFT on slabs in VASP 6.6.1, with no zero-point terms. A learned potential proposed the structures, r²SCAN+rVV10 converged them, and any other method is a single point on those. Where 17 saddles from the same search were set against experiments, mostly for small molecules on silicon and metals, r²SCAN+rVV10's energy from the gas was off by 0.38 eV on average (70% of their mean size), and too low in 16. Against seven measured activation energies of eliminations from silanes, halodisilanes and germanes in the gas, r²SCAN+rVV10 with zero-point terms was off by 0.18 eV on average (8%), and missed our mark on the changes between like reactions (0.28 eV off, or about 100% of their mean size). On those molecules ωB97M-V (7%) and CCSD(T) (5%) met our marks. The highest step of one atom's removal didn't predict the measured activation energies of eight whole etches of Si and SiO₂, and missed our mark. Three of those, all by halogens or their atoms, had a stage for which no path to a stable product was found, and the other five were off by 0.8 eV on average (about 80%). These checks, and any counts of repeated searches, are from calculations in our DFT code, another code. The quickest 26 of 28 steps that were searched afresh in both codes had the same sort of outcome, though in one a search found only a part of the path. Their r²SCAN+rVV10 barriers and other energies differed by a mean 0.018 eV (under 2%), and by at most 0.05 eV but for two reaction energies (0.13 and 0.28 eV), whose searches probably found different products. The other 2 weren't compared. RPBE has no dispersion term, so can put a state that dispersion binds, as it does a large adsorbed molecule, far too high. The methods' agreement is therefore also counted without it. A value “on a cluster” is a hybrid's on the slab, corrected to the named method on a cluster that is cut from it, and so isn't independent of that hybrid's."], "members": [{"member": "Ge(100)-(2×1), with one H on each dimer atom; site 1; (*Ge)₂Ge(OH)₂; bond to *Ge (a back bond)", "note": "Its own record lists a doubt. Its path starts with one bond already parted, for which no saddle was located.", "r²SCAN+rVV10": -1.04, "HSE06-D3(BJ)": -1.01, "rev-vdW-DF2": -0.98, "RPBE": -0.4, "ωB97M-V on a cluster": -0.95}, {"member": "Ge(110), with one H on each top Ge atom; site 1; (*Ge)(*GeH)Ge(OH)₂; bond to *GeH (a chain bond)", "note": "Earlier steps pressed their atoms into a tight place, and the value includes the relief of any strain there.", "r²SCAN+rVV10": -1.0, "HSE06-D3(BJ)": -0.93, "rev-vdW-DF2": -0.96, "RPBE": -0.37, "ωB97M-V on a cluster": -0.91}, {"member": "Ge(111), with one H on each top Ge atom; site 1; (*Ge)₂Ge(OH)₂; bond to *Ge (a back bond)", "note": "Its own record lists a doubt. Its path starts with one bond already parted, for which no saddle was located.", "r²SCAN+rVV10": -0.98, "HSE06-D3(BJ)": -0.96, "rev-vdW-DF2": -0.94, "RPBE": -0.36, "ωB97M-V on a cluster": -0.9}, {"member": "Si(110), with one H on each top Si atom; site 1; (*Si)(*SiH)Si(OH)₂; bond to *Si (a back bond)", "note": "Its own record lists a doubt. Earlier steps pressed their atoms into a tight place, and the value includes the relief of any strain there.", "r²SCAN+rVV10": -1.03, "CCSD(T) on a cluster": -0.89, "HSE06-D3(BJ)": -1.0, "rev-vdW-DF2": -1.0, "RPBE": -0.44, "ωB97M-V on a cluster": -0.9}, {"member": "Si(110), with one H on each top Si atom; site 1; (*Si)(*SiH)Si(OH)₂; bond to *SiH (a chain bond)", "note": "Its own record lists a doubt. Its path starts after some of the surface's atoms have changed their bonds, whose barrier wasn't calculated. Earlier steps pressed their atoms into a tight place, and the value includes the relief of any strain there.", "r²SCAN+rVV10": -1.01, "HSE06-D3(BJ)": -0.97, "rev-vdW-DF2": -0.97, "RPBE": -0.43, "ωB97M-V on a cluster": -0.89}, {"member": "amorphous SiO₂ with 4.1 OH per nm²; site 1; (*O)₂Si(OH)₂; bond to *O (a back bond)", "note": "Its own record lists a doubt.", "r²SCAN+rVV10": -1.63, "CCSD(T) on a cluster": -1.51, "HSE06-D3(BJ)": -1.59, "rev-vdW-DF2": -1.57, "RPBE": -0.64, "ωB97M-V on a cluster": -1.53}, {"member": "α-cristobalite SiO₂(101) with 4.9 single silanols per nm²; site 1; (*O)₂Si(OH)₂; bond to *O (a back bond)", "note": "Its own record lists a doubt. Its path starts with one bond already parted, for which no saddle was located.", "r²SCAN+rVV10": -1.38, "CCSD(T) on a cluster": -1.27, "HSE06-D3(BJ)": -1.33, "rev-vdW-DF2": -1.31, "RPBE": -0.69, "ωB97M-V on a cluster": -1.29}], "agreement": {"margin": 0.03, "all methods but RPBE and ωB97M-V on a cluster and CCSD(T) on a cluster": {"on_each_member's_sign": {"agree": 7, "disagree": 0}, "on_each_pair's_order": {"agree": 13, "disagree": 0, "too_close_to_tell": 8}}, "all methods": {"on_each_member's_sign": {"agree": 7, "disagree": 0}, "on_each_pair's_order": {"agree": 11, "disagree": 2, "too_close_to_tell": 8}}, "HSE06-D3(BJ) against r²SCAN+rVV10": {"on_each_member's_sign": {"agree": 7, "disagree": 0}, "on_each_pair's_order": {"agree": 14, "disagree": 0, "too_close_to_tell": 7}, "mean_difference": 0.04, "mean_absolute_difference_as_percent_of_the_mean_size": 3.5, "mean_absolute_difference_in_changes_between_members_as_percent_of_their_mean_size": 7.3}, "rev-vdW-DF2 against r²SCAN+rVV10": {"on_each_member's_sign": {"agree": 7, "disagree": 0}, "on_each_pair's_order": {"agree": 13, "disagree": 0, "too_close_to_tell": 8}, "mean_difference": 0.0486, "mean_absolute_difference_as_percent_of_the_mean_size": 4.2, "mean_absolute_difference_in_changes_between_members_as_percent_of_their_mean_size": 6.6}, "RPBE against r²SCAN+rVV10": {"on_each_member's_sign": {"agree": 7, "disagree": 0}, "on_each_pair's_order": {"agree": 12, "disagree": 1, "too_close_to_tell": 8}, "mean_difference": 0.677, "mean_absolute_difference_as_percent_of_the_mean_size": 58.7, "mean_absolute_difference_in_changes_between_members_as_percent_of_their_mean_size": 52.9}, "ωB97M-V on a cluster against r²SCAN+rVV10": {"on_each_member's_sign": {"agree": 7, "disagree": 0}, "on_each_pair's_order": {"agree": 13, "disagree": 0, "too_close_to_tell": 8}, "mean_difference": 0.1, "mean_absolute_difference_as_percent_of_the_mean_size": 8.7, "mean_absolute_difference_in_changes_between_members_as_percent_of_their_mean_size": 8.0}, "CCSD(T) on a cluster against r²SCAN+rVV10": {"on_each_member's_sign": {"agree": 3, "disagree": 0}, "on_each_pair's_order": {"agree": 3, "disagree": 0}, "mean_difference": 0.123, "mean_absolute_difference_as_percent_of_the_mean_size": 9.2, "mean_absolute_difference_in_changes_between_members_as_percent_of_their_mean_size": 5.0}}}, {"quantity": "the reaction energy, in eV", "methods_and_checks": ["Plane-wave PAW DFT on slabs in VASP 6.6.1, with no zero-point terms. A learned potential proposed the structures, r²SCAN+rVV10 converged them, and any other method is a single point on those. Where 17 saddles from the same search were set against experiments, mostly for small molecules on silicon and metals, r²SCAN+rVV10's energy from the gas was off by 0.38 eV on average (70% of their mean size), and too low in 16. Against seven measured activation energies of eliminations from silanes, halodisilanes and germanes in the gas, r²SCAN+rVV10 with zero-point terms was off by 0.18 eV on average (8%), and missed our mark on the changes between like reactions (0.28 eV off, or about 100% of their mean size). On those molecules ωB97M-V (7%) and CCSD(T) (5%) met our marks. The highest step of one atom's removal didn't predict the measured activation energies of eight whole etches of Si and SiO₂, and missed our mark. Three of those, all by halogens or their atoms, had a stage for which no path to a stable product was found, and the other five were off by 0.8 eV on average (about 80%). These checks, and any counts of repeated searches, are from calculations in our DFT code, another code. The quickest 26 of 28 steps that were searched afresh in both codes had the same sort of outcome, though in one a search found only a part of the path. Their r²SCAN+rVV10 barriers and other energies differed by a mean 0.018 eV (under 2%), and by at most 0.05 eV but for two reaction energies (0.13 and 0.28 eV), whose searches probably found different products. The other 2 weren't compared. RPBE has no dispersion term, so can put a state that dispersion binds, as it does a large adsorbed molecule, far too high. The methods' agreement is therefore also counted without it. A value “on a cluster” is a hybrid's on the slab, corrected to the named method on a cluster that is cut from it, and so isn't independent of that hybrid's."], "members": [{"member": "Ge(100)-(2×1), with one H on each dimer atom; site 1; (*Ge)₂Ge(OH)₂; bond to *Ge (a back bond)", "note": "Its own record lists a doubt.", "r²SCAN+rVV10": 0.22, "HSE06-D3(BJ)": 0.37, "rev-vdW-DF2": 0.35, "RPBE": 0.72, "ωB97M-V on a cluster": 0.22}, {"member": "Ge(110), with one H on each top Ge atom; site 1; (*Ge)(*GeH)Ge(OH)₂; bond to *GeH (a chain bond)", "note": "Earlier steps pressed their atoms into a tight place, and the value includes the relief of any strain there.", "r²SCAN+rVV10": 0.44, "HSE06-D3(BJ)": 0.58, "rev-vdW-DF2": 0.53, "RPBE": 1.11, "ωB97M-V on a cluster": 0.4}, {"member": "Ge(111), with one H on each top Ge atom; site 1; (*Ge)₂Ge(OH)₂; bond to *Ge (a back bond)", "note": "Its own record lists a doubt.", "r²SCAN+rVV10": 0.19, "HSE06-D3(BJ)": 0.31, "rev-vdW-DF2": 0.28, "RPBE": 0.63, "ωB97M-V on a cluster": 0.14}, {"member": "Si(110), with one H on each top Si atom; site 1; (*Si)(*SiH)Si(OH)₂; bond to *Si (a back bond)", "note": "Its own record lists a doubt. Earlier steps pressed their atoms into a tight place, and the value includes the relief of any strain there. It's to the lowest product found. The path's own is -1.60 eV in r²SCAN+rVV10.", "r²SCAN+rVV10": -1.65, "HSE06-D3(BJ)": -1.42, "rev-vdW-DF2": -1.5, "RPBE": -1.52}, {"member": "Si(110), with one H on each top Si atom; site 1; (*Si)(*SiH)Si(OH)₂; bond to *SiH (a chain bond)", "note": "Its own record lists a doubt. Its path starts after some of the surface's atoms have changed their bonds, whose barrier wasn't calculated. Earlier steps pressed their atoms into a tight place, and the value includes the relief of any strain there.", "r²SCAN+rVV10": -0.34, "HSE06-D3(BJ)": -0.19, "rev-vdW-DF2": -0.21, "RPBE": 0.44, "ωB97M-V on a cluster": -0.5}, {"member": "amorphous SiO₂ with 4.1 OH per nm²; site 1; (*O)₂Si(OH)₂; bond to *O (a back bond)", "note": "Its own record lists a doubt. It's to the lowest product found, which is at another bond or site than the path. The path's own is -0.25 eV in r²SCAN+rVV10. r²SCAN+rVV10 chose that product, and in RPBE the record's other one is lower. ", "r²SCAN+rVV10": -0.51, "HSE06-D3(BJ)": -0.42, "rev-vdW-DF2": -0.42}, {"member": "α-cristobalite SiO₂(101) with 4.9 single silanols per nm²; site 1; (*O)₂Si(OH)₂; bond to *O (a back bond)", "note": "Its own record lists a doubt. It's to the lowest product found. The path's own is -0.14 eV in r²SCAN+rVV10.", "r²SCAN+rVV10": -0.38, "HSE06-D3(BJ)": -0.29, "rev-vdW-DF2": -0.31, "RPBE": 0.15}]}]}